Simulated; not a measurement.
{"formula": "ScTi2Co2", "space_group": "I4/mmm", "property": "electric field gradients and quadrupole couplings", "method": {"name": "r²SCAN", "program": "dft", "known_error": "In our tests on 74 crystals, 83 quadrupole couplings of various elements lay typically 10% from the measured ones, and within 25% four times in five, though small ones can be far off."}, "notes": ["The gradients are for atoms at rest. Vzz is the tensor's principal value of largest size. A coupling is the size of eQVzz/h, for the isotope's tabulated quadrupole moment Q (Stone, IAEA, INDC(NDS)-0833, 2021).", "The remaining notes are on the crystal's structure and ground state.", "r²SCAN puts the magnetic metals Cr, Fe and Co too low in energy beside many of their compounds, so one that has been made can seem unstable, most of all where that element is among its competing phases."], "caution": "Some of these results are doubtful; see the notes after them.", "structure": {"cell": {"a": 4.07, "c": 9.526}, "sites": [["Sc", "2a", 0, 0, 0], ["Ti", "4d", 0, 0.5, 0.25], ["Co", "4e", 0, 0, 0.3874]], "relaxed_in": "r²SCAN", "starting_structure": "a calculated one from the Alexandria database"}, "values": {"sites": {"Sc": {"Vzz_1e21_V_per_m2": 2.04, "asymmetry": 0.0, "Vzz_axis": "along c", "isotope": "45Sc", "quadrupole_coupling_size_MHz": 10.8, "highest_NQR_line_MHz": 2.32}, "Ti": {"Vzz_1e21_V_per_m2": 3.43, "asymmetry": 0.0, "isotope": "49Ti", "quadrupole_coupling_size_MHz": 20.5, "highest_NQR_line_MHz": 4.4}, "Co": {"Vzz_1e21_V_per_m2": -0.52, "asymmetry": 0.0, "isotope": "59Co", "quadrupole_coupling_size_MHz": 5.26, "highest_NQR_line_MHz": 1.13}}}, "ground_state": {"method": "r²SCAN", "program": "dft", "energy_above_hull_meV_per_atom": 159, "magnetic_order": "none"}, "notes_on_the_results": {"notes": ["At Ti and Co, a coarser mesh of k-points may change the gradient by up to a quarter, or by 0.04 × 10²¹ V/m² where it is small."]}, "run_times": {"this_property": ["r²SCAN single point with electric field gradients, 2 runs (5 atoms): 18 s (3,087 k-points) and 29 s (4,800 k-points) on 4 vCPUs (AMD EPYC)."]}}